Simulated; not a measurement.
{"series": "recombinative desorption, as the strain changes (reaction: Cl* + H* → HCl(g); crystal: Ge; face: (001)-2×1; cover of the other sites: H; with one atom from each of two neighbouring top atoms that aren't dimerised (GeH–Cl and GeH–H))", "what_changes": "the strain", "about": "These values are gathered from the members' own records, and the series may have further members that aren't given here. A pair of members is compared in the methods that have both. The methods disagree on it if two put it in opposite orders, each by more than any stated margin, and it's otherwise too close to tell if one is within that margin. Signs are counted likewise. A percentage is null where the mean size is within the margin. Agreement between methods doesn't show that they're right.", "quantities": [{"quantity": "the barrier from the lowest earlier minimum on the surface to the saddle, in eV"}, {"quantity": "the largest rise on the whole way from the reactants to the products, any desorption included, in eV"}, {"quantity": "the reaction energy, in eV", "methods_and_checks": ["Plane-wave PAW DFT on slabs in the DFT code, with no zero-point terms. A learned potential proposed the structures, r²SCAN+rVV10 converged them, and any other method is a single point on those. This sort of step missed our check against measurements. Against 6 measured barriers to the desorption of H₂ from Si, Ge and diamond, and of HCl and HBr from Ge, with zero-point terms added and the lowest of our mechanisms for each, r²SCAN+rVV10 was off by 0.33 eV on average (15% of their mean size), and too high in 4. On the same structures the error was 0.34 eV (15%) in HSE06-D3(BJ), 0.43 eV (19%) in rev-vdW-DF2, 0.49 eV (21%) in RPBE. Of 8 differences over 0.3 eV between those cases, r²SCAN+rVV10 had the right sign in 8, and was off by 0.63 eV (39%) on average. Most of the references rest on desorption peaks with an assumed prefactor, and are uncertain by about 15%. The largest misses, on diamond, are each for one mechanism. RPBE has no dispersion term, so can put a state that dispersion binds, as it does a large adsorbed molecule, far too high. The methods' agreement is therefore also counted without it. A value “on a cluster” is a hybrid's on the slab, corrected to the named method on a cluster that is cut from it, and so isn't independent of that hybrid's."], "members": [{"member": "strained by −3.0% in its plane", "r²SCAN+rVV10": 0.51, "HSE06-D3(BJ)": 0.53, "rev-vdW-DF2": 0.45, "RPBE": 0.05, "ωB97M-V on a cluster": 0.55}, {"member": "strained by −1.5% in its plane", "r²SCAN+rVV10": 0.54, "HSE06-D3(BJ)": 0.56, "rev-vdW-DF2": 0.48, "RPBE": 0.09, "ωB97M-V on a cluster": 0.58}, {"member": "none", "r²SCAN+rVV10": 0.57, "HSE06-D3(BJ)": 0.58, "rev-vdW-DF2": 0.5, "RPBE": 0.13, "ωB97M-V on a cluster": 0.6}, {"member": "strained by +1.5% in its plane", "r²SCAN+rVV10": 0.59, "HSE06-D3(BJ)": 0.6, "rev-vdW-DF2": 0.51, "RPBE": 0.16, "ωB97M-V on a cluster": 0.62}], "agreement": {"margin": 0.03, "all methods but RPBE and ωB97M-V on a cluster": {"on_each_member's_sign": {"agree": 4, "disagree": 0}, "on_each_pair's_order": {"agree": 2, "disagree": 0, "too_close_to_tell": 4}}, "all methods": {"on_each_member's_sign": {"agree": 4, "disagree": 0}, "on_each_pair's_order": {"agree": 2, "disagree": 0, "too_close_to_tell": 4}}, "HSE06-D3(BJ) against r²SCAN+rVV10": {"on_each_member's_sign": {"agree": 4, "disagree": 0}, "on_each_pair's_order": {"agree": 3, "disagree": 0, "too_close_to_tell": 3}, "mean_difference": 0.015, "mean_absolute_difference_as_percent_of_the_mean_size": 2.7, "mean_absolute_difference_in_changes_between_members_as_percent_of_their_mean_size": 14.8}, "rev-vdW-DF2 against r²SCAN+rVV10": {"on_each_member's_sign": {"agree": 4, "disagree": 0}, "on_each_pair's_order": {"agree": 2, "disagree": 0, "too_close_to_tell": 4}, "mean_difference": -0.0675, "mean_absolute_difference_as_percent_of_the_mean_size": 12.2, "mean_absolute_difference_in_changes_between_members_as_percent_of_their_mean_size": 25.9}, "RPBE against r²SCAN+rVV10": {"on_each_member's_sign": {"agree": 4, "disagree": 0}, "on_each_pair's_order": {"agree": 3, "disagree": 0, "too_close_to_tell": 3}, "mean_difference": -0.445, "mean_absolute_difference_as_percent_of_the_mean_size": 80.5, "mean_absolute_difference_in_changes_between_members_as_percent_of_their_mean_size": 37.0}, "ωB97M-V on a cluster against r²SCAN+rVV10": {"on_each_member's_sign": {"agree": 4, "disagree": 0}, "on_each_pair's_order": {"agree": 3, "disagree": 0, "too_close_to_tell": 3}, "mean_difference": 0.035, "mean_absolute_difference_as_percent_of_the_mean_size": 6.3, "mean_absolute_difference_in_changes_between_members_as_percent_of_their_mean_size": 14.8}}}]}